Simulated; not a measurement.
{"formula": "SrMgPt2Ga", "space_group": "I-4m2", "property": "relaxed structure and formation energy", "method": {"name": "r²SCAN", "program": "our DFT code", "known_error": "On alloys and other crystals with few anions or none in our tests, it missed measured formation enthalpies by 0.05 eV per atom and volumes by 1.5% on average. Its competing phases and elements may have used any of our builds. Put on one zero, their energies agreed within 0.13 meV per atom in nine of ten, but about one magnetic run in fifty ended in another state."}, "notes": ["A learned potential took the relaxation's first steps, and DFT finished it. No distortion of lower symmetry was looked for, except any that an order of spins or orbitals brings, so the crystal may be unstable against one.", "The values with spin–orbit coupling rest on a further run, with no atom moved. All the others leave it out. In our tests on six compounds, our DFT code and VASP differed by 0.01 eV per atom on average in the coupling's effect on the formation energy.", "The hull is built from a list of measured and predicted phases of these elements, in the same method. Most of those were relaxed by a learned potential and then loosely by DFT, which in a few left the potential's cell as it was.", "In our tests the cohesive energies of 22 transition metals missed by 0.4 eV per atom on average, and a compound carries its elements' errors in proportion.", "The states at the Fermi level are averaged over about 0.1 eV.", "The formation energy is relative to fcc Sr (ferromagnetic in r²SCAN, unlike the real metal; the moments lower that metal by about 8 meV per Sr atom), hcp Mg, fcc Pt and α-Ga.", "Our list of phases has no other structure of this formula, so none was compared."], "values": {"formation_energy_eV_per_atom": -0.896, "energy_above_hull_meV_per_atom": 20, "cohesive_energy_eV_per_atom": 4.44, "band_gap_eV": 0.0, "states_at_fermi_level_per_eV_per_atom": 0.4, "unenhanced_sommerfeld_coefficient_mJ_per_K2_per_mol_of_atoms": 0.95, "density_g_per_cm3": 9.24, "volume_Å3_per_atom": 20.56, "magnetic_order": "none", "formation_energy_with_spin_orbit_eV_per_atom": -0.864, "band_gap_with_spin_orbit_eV": 0.0, "states_at_fermi_level_with_spin_orbit_per_eV_per_atom": 0.41, "dimensions_of_bonding": 3, "is_polar": false, "nearest_neighbours_Å": {"Mg–Pt": 2.61, "Pt–Ga": 2.61, "Sr–Pt": 3.27}, "neighbours": {"Sr": "8 Pt at 3.27 Å, 4 Mg at 3.58 Å and 4 Ga at 3.58 Å", "Mg": "4 Pt at 2.61 Å, 4 Ga at 2.98 Å and 4 Sr at 3.58 Å [distorted cuboctahedron]", "Pt": "2 Mg at 2.61 Å, 2 Ga at 2.61 Å, 1 Pt at 2.69 Å and 4 Sr at 3.27 Å", "Ga": "4 Pt at 2.61 Å, 4 Mg at 2.98 Å and 4 Sr at 3.58 Å [distorted cuboctahedron]"}, "lowest_mixture_of_other_formulas": [{"formula": "SrPtGa", "space_group": "P2_13", "share_of_atoms": 0.6, "formation_energy_eV_per_atom": -0.92, "structure_is_from": "Alexandria"}, {"formula": "MgPt", "space_group": "P4/mmm", "share_of_atoms": 0.4, "formation_energy_eV_per_atom": -0.912, "structure_is_by_analogy": true}], "energy_above_that_mixture_meV_per_atom": 20}, "structure": {"cell": {"a": 4.22, "c": 11.545}, "sites": [["Sr", "2a", 0, 0, 0], ["Mg", "2c", 0, 0.5, 0.25], ["Pt", "4e", 0, 0, 0.3833], ["Ga", "2d", 0, 0.5, 0.75]], "relaxed_in": "r²SCAN", "before_relaxation": {"source": "a calculated one from the Alexandria database", "space_group": "I-4m2", "cell": {"a": 4.257, "c": 11.635}, "sites": [["Sr", "2a", 0, 0, 0], ["Mg", "2c", 0, 0.5, 0.25], ["Pt", "4e", 0, 0, 0.383], ["Ga", "2d", 0, 0.5, 0.75]]}}, "notes_on_the_results": {"notes": ["No lower state came from starting with parallel spins."]}, "run_times": {"relaxation_and_ground_state": ["The learned potential PET-MAD, first guess at the structure, which DFT may not use (5 atoms): 14 s on 4 vCPUs (AMD EPYC).", "Our DFT code, r²SCAN single point, 5 runs (5 atoms): from 6 s (288 k-points, light settings) to 15 s (864 k-points) on 4 vCPUs (AMD EPYC), summing to 53 s.", "Our DFT code, r²SCAN relaxation (5 atoms, 400 k-points, 5 steps): 14 s on 4 vCPUs (AMD EPYC).", "Our DFT code, r²SCAN single point with band energies (5 atoms, 512 k-points, bands at 187 k-points): 26 s on 4 vCPUs (AMD EPYC).", "Our DFT code, r²SCAN single point with density of states (5 atoms, 243 k-points, 1,944-point k-mesh for the density of states): 17 s on 4 vCPUs (AMD EPYC).", "Our DFT code, r²SCAN+SOC single point with density of states (5 atoms, 243 k-points, 1,944-point k-mesh for the density of states): 18 s on 16 vCPUs (AMD EPYC).", "Together these used 13 vCPU-minutes."]}}